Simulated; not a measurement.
{"formula": "CaMg2BiAs", "space_group": "P3m1", "property": "band gap under pressure", "method": {"name": "r²SCAN+rVV10, from cells of slightly less and more volume with the shape and atoms relaxed, at 0 K", "program": "dft", "known_error": "In our tests of r²SCAN on nine mostly stiff crystals without moments, the gap's dE/d ln V was on average 1.0 eV from the measured one and its dE/dP 7 meV per GPa, though a soft crystal's error per GPa can be many times that."}, "notes": ["The remaining notes are on the crystal's structure and ground state.", "The ground state's two gaps alone don't show whether spin–orbit coupling has inverted the bands.", "Without spin–orbit coupling, the gap in r²SCAN+rVV10 of a compound of Pb, Bi or Po can be far wider than the real one, as it is in PbTe and Bi₂Te₃.", "With spin–orbit coupling a gap in r²SCAN+rVV10 is usually too narrow, unless the bands are inverted, so it needn't be nearer the real one than the gap without."], "caution": "Some of these results are doubtful; see the notes after them.", "values": {"gap_slope_with_pressure_meV_per_GPa": null, "gap_slope_with_log_volume_eV": null, "least_direct_gap_slope_with_log_volume_eV": -3.48, "hydrostatic_bulk_modulus_GPa": 46.7}, "structure": {"cell": {"a": 4.535, "c": 7.38}, "sites": [["Ca", "1a", 0, 0, 0], ["Mg", "1b", "1/3", "2/3", 0.3395], ["Mg", "1c", "2/3", "1/3", 0.5992], ["Bi", "1b", "1/3", "2/3", 0.7441], ["As", "1c", "2/3", "1/3", 0.2346]], "relaxed_in": "r²SCAN+rVV10", "starting_structure": "a calculated one from the Open Quantum Materials Database"}, "ground_state": {"method": "r²SCAN+rVV10", "program": "dft", "energy_above_hull_meV_per_atom": 38, "band_gap_eV": 1.13, "band_gap_with_spin_orbit_eV": 0.6, "magnetic_order": "none"}, "notes_on_the_results": {"notes": ["With 2% less and more volume (steps of 0.02 in ln V), and the shape and atoms relaxed, the pressure changes by +0.97 and −0.90 GPa, which is a bulk modulus of 46.7 GPa. Each 1% of volume changes a by 0.31% and c by 0.39%.", "The r²SCAN+rVV10 gap changes by −14 meV when squeezed and by −46 meV when stretched. Those make no single slope, as the bottom of the conduction bands moves to another k-point when stretched. The squeezed side alone gives a dE/d ln V of 0.71 eV and the stretched side −2.31, and neither counts as a result.", "The least direct gap changes by +70 meV when squeezed and by −70 meV when stretched, so its dE/d ln V is −3.48 eV and its dE/dP is 74.4 meV per GPa.", "Spin–orbit coupling may invert the bands, and these values, which leave it out, could then be far off."]}, "run_times": {"this_property": ["r²SCAN+rVV10 relaxation in a fixed cell, 5 runs (5 atoms, 320 k-points): from 15 s (3 steps) to 16 s (2 steps) on 4 vCPUs (AMD EPYC), summing to 76 s.", "r²SCAN+rVV10 single point with band energies, 3 runs (5 atoms, bands at 46 k-points): from 9 s to 10 s (both of those: 75 k-points) on 4 vCPUs (AMD EPYC), summing to 29 s.", "Together these used 7.0 vCPU-minutes."]}}